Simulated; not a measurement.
{"formula": "Ca2YbSb2", "space_group": "P-3m1", "property": "Mössbauer parameters", "of": {"nucleus": "121Sb"}, "method": {"name": "r²SCAN+rVV10", "program": "dft", "known_error": "In our tests its isomer shifts missed 16 measured ones by 0.5 mm/s on average, and its quadrupole couplings missed 83 measured ones of various elements, three of them Sb's, by 10% in the median."}, "notes": ["The parameters are for atoms at rest. Velocities are for the γ ray of 37.13 keV. The coupling is eQVzz, for the ground level's tabulated quadrupole moment Q of −543 mb (Stone, IAEA, INDC(NDS)-0833, 2021).", "The isomer shift is against InSb, from the density at the nucleus by a straight line that is fitted to the measured shifts of 16 sites. In our tests that line put InSb itself at +0.47 mm/s, and not at zero. How well it ranks similar crystals hasn't been tested.", "Spin–orbit coupling is left out, which can move the gradients at and beside Yb and Sb. In our tests it moved some heavy elements' by next to nothing, and Bi's in Bi₂Se₃ by over half.", "The remaining notes are on the crystal's structure and ground state.", "r²SCAN binds trivalent Yb too weakly, by about 0.6 eV for each Yb atom beyond its usual error, and divalent YbCl₂ by 0.4, in our tests against measurement.", "r²SCAN puts ytterbium's filled 4f states too high, so the real gap may be much wider than r²SCAN's.", "With spin–orbit coupling a gap in r²SCAN+rVV10 is usually too narrow, so it needn't be nearer the real one than the gap without."], "structure": {"cell": {"a": 5.091, "c": 7.269}, "sites": [["Ca", "2d", "1/3", "2/3", 0.3362], ["Yb", "1a", 0, 0, 0], ["Sb", "2d", "1/3", "2/3", 0.7833]], "relaxed_in": "r²SCAN+rVV10", "starting_structure": "a guess, made by putting other elements into another crystal's structure, and relaxing or resizing it with learned potentials"}, "values": {"sites": {"Sb": {"isomer_shift_mm_per_s": 1.49, "quadrupole_coupling_mm_per_s": -0.6, "Vzz_1e21_V_per_m2": 1.36, "asymmetry": 0, "Vzz_axis": "along c (towards a neighbouring Ca)"}}}, "ground_state": {"method": "r²SCAN+rVV10", "program": "dft", "energy_above_hull_meV_per_atom": 87, "magnetic_order": "none"}, "notes_on_the_results": {"notes": ["By Löwdin's projections, Sb's valence shell holds 1.50 s and 4.17 p electrons, of which the p orbital along the axis of Vzz holds 1.38 electrons, and the two across it 1.40 each on average. These counts move charge from anions to cations, so they compare only between sites with like neighbours, and to about 0.03 electron. In our tests an imbalance of under 0.2 electron followed the gradient poorly. In a few test crystals an s electron was worth about −19 mm/s of shift, and a p electron +1.", "The remaining notes are on the crystal's structure and ground state.", "Spin–orbit coupling takes the ground state's density of states at the Fermi level from 0.00 to 4.69 per eV per atom."]}, "run_times": {"this_property": ["r²SCAN+rVV10 single point with electric field gradients (5 atoms, 288 k-points): 14 s on 4 vCPUs (AMD EPYC).", "r²SCAN+rVV10 single point (5 atoms, 288 k-points): 11 s on 4 vCPUs (AMD EPYC).", "Together these used 1.7 vCPU-minutes."]}}